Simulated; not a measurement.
{"formula": "MgGeSe2", "space_group": "P-3m1", "property": "refractive index and optical absorption", "method": {"name": "r²SCAN by independent particles, moved to HSE06's gap, without excitons, local fields, phonons or spin–orbit coupling", "program": "dft", "known_error": "In our tests on 54 crystals with direct gaps over 1.2 eV, it missed the refractive index measured below the gap by 3% on average, while Abbe numbers were about a quarter too high, and absorption near the edge was often only half the measured."}, "notes": ["The onsets share the error of HSE06's gap. In our tests on 150 semiconductors to which it gave 1 to 4 eV, HSE06 missed the measured gap by 0.3 eV on average, and was up to about 1 eV too narrow in ionic ones.", "The remaining notes are on the crystal's structure and ground state.", "The gap in r²SCAN is typically 20 to 30% too narrow, by our tests."], "caution": "Some of these results are doubtful; see the notes after them.", "structure": {"cell": {"a": 3.927, "c": 6.58}, "sites": [["Mg", "1a", 0, 0, 0], ["Ge", "1b", 0, 0, 0.5], ["Se", "2d", "1/3", "2/3", 0.238]], "relaxed_in": "r²SCAN", "starting_structure": "a calculated one from the Alexandria database"}, "values": {"refractive_index_at_long_wavelengths": 3.43, "electronic_permittivity": 11.7, "refractive_index_at_589_nm": 4.17, "refractive_index_at_589_nm_by_polarisation": {"across c": 4.19, "along c": 4.13}, "birefringence_at_long_wavelengths": 0.135, "birefringence_at_589_nm": 0.059, "abbe_number": null, "onset_of_direct_absorption_at_1_per_μm_eV": 1.74, "onset_above_band_gap_eV": 0.38, "onset_of_direct_absorption_at_10_per_μm_eV": 2.4, "direct_absorption_at_589_nm_per_μm": 7.8, "efficiency_of_an_ideal_solar_cell_0.5_μm_thick_by_direct_absorption_percent": 24.3}, "ground_state": {"method": "r²SCAN", "program": "dft", "energy_above_hull_meV_per_atom": 142, "magnetic_order": "none"}, "notes_on_the_results": {"notes": ["Every transition is moved up by 0.22 eV, which makes the least direct gap 1.35 eV, as in HSE06. That is also its band gap.", "The transition across r²SCAN's least direct gap, at A, is allowed: its Kane energy 2|p|²/m is 1.16 eV, as a mean over polarisations (0.00 across c and 3.5 along c).", "Direct absorption that is under 1 per μm, but can still matter in a thick piece, begins at the least direct gap of 1.35 eV.", "Some polarisation reaches 1 per μm at 1.43 eV, and at 1.90 eV all of them do, a spread of 0.47 eV. By axis, it is first reached at 1.90 eV across c and 1.43 eV along c.", "Up to 8 eV, the mean ε₂, smoothed by 0.1 eV, has peaks of 31 at 3.8 eV and 6.8 at 7.4 eV.", "Light of 589 nm lies above the direct gap, so the index there is the real part of a complex one, which we haven't tested and which can change fast with the wavelength. The mean index rises by 0.5212 from 656 to 486 nm, for an Abbe number of 6.1, which doesn't count, since the crystal absorbs at or near those wavelengths.", "Sunlight (AM1.5G) offers 34.6 mA/cm² above the band gap of 1.35 eV, of which a film 500 nm thick on a mirror, with no reflection at its front, absorbs 25.2. With only the radiative loss of a perfect absorber with that gap, a film's efficiency would be 24.3%."]}, "run_times": {"this_property": ["HSE06 single point with band energies (4 atoms, 196 k-points, bands at 3 k-points): 22 s on 16 vCPUs (AMD EPYC).", "r²SCAN single point with independent-particle optics (4 atoms, 240 k-points, 46 bands, k·p interpolation between the k-points): 17 s on 4 vCPUs (AMD EPYC).", "r²SCAN single point with independent-particle optics (4 atoms, 240 k-points, 1 k-point for the optics, 7 empty bands): 6 s on 4 vCPUs (AMD EPYC).", "Together these used 7.4 vCPU-minutes."]}}